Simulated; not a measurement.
{"formula": "MgIrIn4", "space_group": "Pmma", "property": "relaxed structure and formation energy", "method": {"name": "r²SCAN", "program": "dft", "known_error": "On alloys and other crystals with few anions or none in our tests, it missed measured formation enthalpies by 0.05 eV per atom and volumes by 1.5% on average. Its competing phases and elements may have used any of our builds. Put on one zero, their energies agreed within 0.13 meV per atom in nine of ten, but about one magnetic run in fifty ended in another state."}, "notes": ["A learned potential took the relaxation's first steps, and DFT finished it. No distortion of lower symmetry was looked for, except any that an order of spins or orbitals brings, so the crystal may be unstable against one.", "The values with spin–orbit coupling rest on a further run, with no atom moved. All the others leave it out.", "The hull is built from a list of measured and predicted phases of these elements, in the same method. Most of those were relaxed by a learned potential and then loosely by DFT, which in a few left the potential's cell as it was.", "In our tests the cohesive energies of 22 transition metals missed by 0.4 eV per atom on average, and a compound carries its elements' errors in proportion.", "The states at the Fermi level are averaged over about 0.1 eV.", "A label such as In1 counts that element's sites, in the structure's order.", "The formation energy is relative to hcp Mg, fcc Ir and tetragonal In."], "structure": {"cell": {"a": 8.92, "b": 4.164, "c": 7.2}, "sites": [["Mg", "2e", 0.25, 0, 0.4318], ["Ir", "2e", 0.25, 0, 0.8025], ["In", "2a", 0, 0, 0], ["In", "2f", 0.25, 0.5, 0.0898], ["In", "4j", 0.0657, 0.5, 0.6826]], "relaxed_in": "r²SCAN", "before_relaxation": {"source": "a guess, made by putting other elements into another crystal's structure, and relaxing or resizing it with learned potentials", "space_group": "Pmma", "cell": {"a": 8.936, "b": 4.158, "c": 7.159}, "sites": [["Mg", "2e", 0.25, 0, 0.4324], ["Ir", "2e", 0.25, 0, 0.8036], ["In", "2a", 0, 0, 0], ["In", "2f", 0.25, 0.5, 0.0928], ["In", "4j", 0.0676, 0.5, 0.6808]]}}, "values": {"formation_energy_eV_per_atom": -0.226, "energy_above_hull_meV_per_atom": 28, "cohesive_energy_eV_per_atom": 3.3, "band_gap_eV": 0.0, "states_at_fermi_level_per_eV_per_atom": 0.3, "unenhanced_sommerfeld_coefficient_mJ_per_K2_per_mol_of_atoms": 0.71, "density_g_per_cm3": 8.39, "volume_Å3_per_atom": 22.28, "magnetic_order": "none", "formation_energy_with_spin_orbit_eV_per_atom": -0.222, "band_gap_with_spin_orbit_eV": 0.0, "states_at_fermi_level_with_spin_orbit_per_eV_per_atom": 0.3, "dimensions_of_bonding": 3, "is_polar": false, "nearest_neighbours_Å": {"Ir–In": 2.64, "Mg–Ir": 2.67}, "neighbours": {"Mg": "1 Ir at 2.67 Å and 10 In (4 at 3.21, 2 at 3.22 and 4 at 3.60 Å)", "Ir": "8 In (2 at 2.64, 4 at 2.79 and 2 at 2.93 Å) and 1 Mg at 2.67 Å", "In1": "2 Ir at 2.64 Å (180° apart) and 8 In (4 at 3.12 and 4 at 3.15 Å)", "In2": "2 Ir at 2.93 Å, 8 In (4 at 3.12, 2 at 3.26 and 2 at 3.36 Å) and 2 Mg at 3.22 Å [distorted cuboctahedron]", "In3": "2 Ir at 2.79 Å, 6 In at 2.88 to 3.36 Å and 4 Mg (2 at 3.21 and 2 at 3.60 Å)"}, "lowest_mixture_of_other_formulas": [{"formula": "MgIrIn2", "space_group": "Pnma", "share_of_atoms": 0.4, "formation_energy_eV_per_atom": -0.338, "structure_is_by_analogy": true}, {"formula": "Ir2In9", "space_group": "P2_1/c", "share_of_atoms": 0.367, "formation_energy_eV_per_atom": -0.212, "structure_is_by_analogy": true}, {"formula": "Mg2In5", "space_group": "P4/mbm", "share_of_atoms": 0.233, "formation_energy_eV_per_atom": -0.096, "structure_is_by_analogy": true}], "energy_above_that_mixture_meV_per_atom": 9}, "notes_on_the_results": {"notes": ["The crystal lies 28 meV per atom above another structure of this formula, one from OQMD in space group I4/mcm. That structure has a formation energy of −0.254 eV per atom and 21.6 Å³ per atom, and is listed with 12 atoms in its primitive cell. On its own mesh of k-points, that structure's gap is zero in r²SCAN.", "The relaxed crystal is itself among the listed phases, one built by analogy with a form of CaIrIn₄.", "No lower state came from starting with parallel or opposed spins."]}, "run_times": {"relaxation_and_ground_state": ["The learned potential PET-MAD, first guess at the structure, which DFT may not use (12 atoms): 15 s on 4 vCPUs (AMD EPYC).", "r²SCAN single point, 8 runs (12 atoms): from 17 s (126 k-points, light settings) to 39 s (126 k-points, spin-polarised, light settings) on 4 vCPUs (Intel Xeon), summing to 3.8 min.", "r²SCAN single point, 4 runs (24 atoms, 72 k-points, spin-polarised, light settings): 12 to 34 s each on 16 vCPUs (Intel Xeon), summing to 81 s.", "r²SCAN relaxation, 2 runs (12 atoms): 17 s (144 k-points, 6 steps) and 17 s (320 k-points, 5 steps) on 16 vCPUs (Intel Xeon).", "r²SCAN single point with band energies (12 atoms, 168 k-points, bands at 177 k-points): 14 s on 16 vCPUs (Intel Xeon).", "r²SCAN single point with density of states (12 atoms, 72 k-points, 576-point k-mesh for the density of states): 16 s on 16 vCPUs (Intel Xeon).", "r²SCAN+SOC single point with density of states (12 atoms, 72 k-points, 576-point k-mesh for the density of states): 56 s on 16 vCPUs (Intel Xeon).", "Together these used 70 vCPU-minutes."]}}